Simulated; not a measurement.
{"formula": "Ta2V3Si4", "space_group": "P2_1/c", "property": "electric field gradients and quadrupole couplings", "method": {"name": "r²SCAN", "program": "dft", "known_error": "In our tests on 74 crystals, none a known magnet or with a U, 83 quadrupole couplings lay typically 10% from the measured ones, but small ones can be far off, and in four salts with nearly degenerate d orbitals Fe's Mössbauer splittings were mostly 1.6 to 3 times too large."}, "notes": ["The gradients are for atoms at rest. Vzz is the tensor's principal value of largest size. A coupling is the size of eQVzz/h, for the isotope's tabulated quadrupole moment Q (Stone, IAEA, INDC(NDS)-0833, 2021). A site's number counts its element's sites in the structure's order.", "Spin–orbit coupling is left out, which can move the gradients at and beside Ta. In our tests it moved some heavy elements' by next to nothing, and Bi's in Bi₂Se₃ by over half.", "The gradients are those of the magnetic state, whose order, uneven filling of the orbitals or slight distortion can give a site a gradient or an asymmetry that the structure's symmetry forbids. Where it makes a site's atoms differ, the largest is given. An NQR line leaves out the hyperfine field of that order, which would split it."], "caution": "Some of these results are doubtful; see the notes after them.", "structure": {"cell": {"a": 6.436, "b": 6.458, "c": 6.35, "beta": 109.55}, "sites": [["Ta", "4e", 0.3119, 0.1692, 0.4418], ["V", "2a", 0, 0, 0], ["V", "4e", 0.2499, 0.6711, 0.2535], ["Si", "4e", 0.0045, 0.1301, 0.6324], ["Si", "4e", 0.422, 0.5409, 0.6449]], "relaxed_in": "r²SCAN", "starting_structure": "a calculated one from the Alexandria database"}, "values": {"sites": {"Ta": {"Vzz_1e21_V_per_m2": 4.87, "asymmetry": 0.58, "isotope": "181Ta", "quadrupole_coupling_size_MHz": 373, "highest_NQR_line_MHz": 77.2}, "V1": {"Vzz_1e21_V_per_m2": 1.93, "asymmetry": 0.41, "Vzz_axis": "at 88° to its shortest bond (to Si)", "isotope": "51V", "quadrupole_coupling_size_MHz": 2.42, "highest_NQR_line_MHz": 0.51}, "V2": {"Vzz_1e21_V_per_m2": -2.31, "asymmetry": 0.97, "Vzz_axis": "at 51° to its shortest bond (to Si)", "isotope": "51V", "quadrupole_coupling_size_MHz": 2.9, "highest_NQR_line_MHz": 0.559}, "Si1": {"Vzz_1e21_V_per_m2": 1.77, "asymmetry": 0.88}, "Si2": {"Vzz_1e21_V_per_m2": -2.33, "asymmetry": 0.43}}}, "ground_state": {"method": "r²SCAN", "program": "dft", "energy_above_hull_meV_per_atom": 12, "magnetic_order": "antiferromagnetic", "kind_of_order_is_decided_in_this_method": false}, "notes_on_the_results": {"notes": ["By Löwdin's projections, V1's d orbitals hold 4.07 electrons, and dxy + dx²−y² − (dxz + dyz)/2 − dz² is +0.03, with z along the axis of Vzz; V2's d orbitals hold 4.20 electrons, and dxy + dx²−y² − (dxz + dyz)/2 − dz² is −0.12, with z along the axis of Vzz. These counts move charge from anions to cations, so they compare only between sites with like neighbours, and to about 0.03 electron. A positive imbalance makes Vzz more positive, but uneven p orbitals, which aren't counted, often outweigh it.", "At Ta, Si1 and Si2, a coarser mesh of k-points may change the gradient by up to a quarter, or by 0.04 × 10²¹ V/m² where it is small.", "Where the asymmetry is near 1, Vzz's sign and axis say little.", "The remaining notes are on the crystal's structure and ground state.", "The magnetic order is undecided, since the lowest states are too close to rank with confidence. Only some starts reach its moments, and DFT often gives such a metal moments that the real one lacks, so this one's may not be real."]}, "run_times": {"this_property": ["r²SCAN single point with electric field gradients, 2 runs (36 atoms, spin-polarised): 76 s (120 k-points) and 1.7 min (192 k-points) on 16 vCPUs (AMD EPYC).", "r²SCAN single point (36 atoms, 192 k-points, spin-polarised): 2.8 min on 16 vCPUs (AMD EPYC).", "Together these used 93 vCPU-minutes."]}}